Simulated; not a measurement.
{"formula": "K3CdNi2F9", "space_group": "P-3m1", "property": "refractive index and optical absorption", "method": {"name": "r²SCAN+U by independent particles, moved to HSE06's gap, without excitons, local fields, phonons or spin–orbit coupling", "program": "dft", "known_error": "We have no test on magnets, and in our tests on 54 other crystals with direct gaps over 1.2 eV, it missed the refractive index measured below the gap by 3% on average."}, "notes": ["In a magnet one shift for all transitions is crude, and those within an ion's own shell, which colour many such crystals, are missing.", "The onsets share the error of HSE06's gap. In our tests on 44 magnetic insulators of 3d metals, HSE06 missed the measured gap, mostly an edge of absorption, by 0.7 eV on average, and was usually too wide.", "The remaining notes are on the crystal's structure and ground state.", "In our tests on five chlorides and bromides, the gap in r²SCAN with a U was up to 1.5 eV too narrow. We have tested no fluoride, whose gap may be several eV too narrow.", "r²SCAN+U can choose the wrong magnetic order, or give one to a crystal that really has none."], "structure": {"cell": {"a": 5.828, "c": 7.197}, "sites": [["K", "1a", 0, 0, 0], ["K", "2d", "1/3", "2/3", 0.3237], ["Cd", "1b", 0, 0, 0.5], ["Ni", "2d", "1/3", "2/3", 0.8436], ["F", "3e", 0.5, 0, 0], ["F", "6i", 0.1742, 0.8258, 0.6811]], "relaxed_in": "r²SCAN+U (U = 2.4 eV on Ni)", "starting_structure": "a calculated one from the Alexandria database"}, "values": {"refractive_index_at_long_wavelengths": 1.51, "electronic_permittivity": 2.27, "refractive_index_at_589_nm": 1.52, "birefringence_at_long_wavelengths": 0.002, "birefringence_at_589_nm": 0.003, "abbe_number": 67, "onset_of_direct_absorption_at_1_per_μm_eV": 6.17, "onset_above_band_gap_eV": 0.25, "onset_of_direct_absorption_at_10_per_μm_eV": 6.54, "direct_absorption_at_589_nm_per_μm": 0, "efficiency_of_an_ideal_solar_cell_0.5_μm_thick_by_direct_absorption_percent": 0.0}, "ground_state": {"method": "r²SCAN+U", "program": "dft", "energy_above_hull_meV_per_atom": 11, "magnetic_order": "antiferromagnetic"}, "notes_on_the_results": {"notes": ["Every transition is moved up by 0.91 eV, which makes the least direct gap 5.94 eV, as in HSE06. The band gap in HSE06 is 5.92 eV, and without phonons nothing is absorbed between the two.", "The transition across r²SCAN+U's least direct gap, at Γ, is forbidden or nearly so: its Kane energy 2|p|²/m is under 0.01 eV. The first transition at that point whose mean Kane energy is 1 eV or more lies 0.64 eV higher.", "The polarisations' onsets lie close together: their spread, from where one reaches 1 per μm to where all do, is 0.05 eV.", "Up to 13 eV, the mean ε₂, smoothed by 0.1 eV, has 5 peaks, of which the lowest in energy and the most prominent are 1.1 at 6.6 eV, 1.5 at 8.0 eV, 1.3 at 10.7 eV and 1.6 at 12.7 eV."]}, "run_times": {"this_property": ["HSE06 single point with band energies (15 atoms, 36 k-points, bands at 3 k-points, spin-polarised): 47 s on 16 vCPUs (Intel Xeon).", "r²SCAN+U single point with independent-particle optics (15 atoms, 243 k-points, 129 bands, k·p interpolation between the k-points, spin-polarised): 85 s on 16 vCPUs (Intel Xeon).", "r²SCAN+U single point with independent-particle optics (15 atoms, 243 k-points, 1 k-point for the optics, 39 empty bands, spin-polarised): 34 s on 16 vCPUs (Intel Xeon).", "Together these used 44 vCPU-minutes."]}}